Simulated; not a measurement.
{"formula": "K3PuSb2Se6", "space_group": "C2/m", "property": "electric field gradients and quadrupole couplings", "method": {"name": "r²SCAN+rVV10", "program": "dft", "known_error": "In our tests on 74 crystals, none a known magnet or with a U, 83 quadrupole couplings lay typically 10% from the measured ones, but small ones can be far off, and in four salts with nearly degenerate d orbitals Fe's Mössbauer splittings were mostly 1.6 to 3 times too large."}, "notes": ["The gradients are for atoms at rest. Vzz is the tensor's principal value of largest size. A coupling is the size of eQVzz/h, for the isotope's tabulated quadrupole moment Q (Stone, IAEA, INDC(NDS)-0833, 2021). A site's number counts its element's sites in the structure's order.", "Spin–orbit coupling is left out, which can move the gradients at and beside Pu and Sb. In our tests it moved some heavy elements' by next to nothing, and Bi's in Bi₂Se₃ by over half.", "The gradients are those of the magnetic state, whose order, uneven filling of the orbitals or slight distortion can give a site a gradient or an asymmetry that the structure's symmetry forbids. Where it makes a site's atoms differ, the largest is given. An NQR line leaves out the hyperfine field of that order, which would split it.", "The remaining notes are on the crystal's structure and ground state.", "A partly filled 5f shell has several states in r²SCAN, and a calculation can end in one that is up to 0.1 eV per atom above the lowest, with another gap and another ranking of the magnetic orders.", "r²SCAN puts the filled 5f levels of plutonium too high and the empty ones too low, so the real gap may be much wider than r²SCAN's.", "With spin–orbit coupling a gap in r²SCAN+rVV10 is usually too narrow, so it needn't be nearer the real one than the gap without.", "r²SCAN+rVV10 can choose the wrong magnetic order, or give one to a crystal that really has none."], "caution": "The crystal's structure or ground state is in some doubt; see the notes after the results.", "structure": {"cell": {"a": 7.335, "b": 12.691, "c": 7.941, "beta": 108.02}, "sites": [["K", "2a", 0, 0, 0], ["K", "4g", 0, 0.3326, 0], ["Pu", "2d", 0, 0.5, 0.5], ["Sb", "4h", 0, 0.1668, 0.5], ["Se", "4i", 0.2325, 0, 0.7113], ["Se", "8j", 0.2384, 0.3316, 0.709]], "relaxed_in": "r²SCAN+rVV10", "starting_structure": "a calculated one from the Alexandria database"}, "values": {"sites": {"K1": {"Vzz_1e21_V_per_m2": -1.54, "asymmetry": 0.18, "isotope": "39K", "quadrupole_coupling_size_MHz": 2.25, "highest_NQR_line_MHz": 1.13}, "K2": {"Vzz_1e21_V_per_m2": -1.37, "asymmetry": 0.15, "isotope": "39K", "quadrupole_coupling_size_MHz": 1.99, "highest_NQR_line_MHz": 1.0}, "Pu": {"Vzz_1e21_V_per_m2": null}, "Sb": {"Vzz_1e21_V_per_m2": -1.77, "asymmetry": 0.06, "Vzz_axis": "at 56° to its shortest bond (to Se)", "isotope": "121Sb", "quadrupole_coupling_size_MHz": 23.2, "highest_NQR_line_MHz": 6.96}, "Se1": {"Vzz_1e21_V_per_m2": -17.1, "asymmetry": 0.12}, "Se2": {"Vzz_1e21_V_per_m2": -15.0, "asymmetry": 0.12}}}, "ground_state": {"method": "r²SCAN+rVV10", "program": "dft", "energy_above_hull_meV_per_atom": 15, "magnetic_order": "antiferromagnetic", "kind_of_order_is_decided_in_this_method": false}, "notes_on_the_results": {"notes": ["In 10²¹ V/m², Vzz comes out as +8.99 (asymmetry 0.26) at Pu. That isn't given as a value, since the f shell may be partly filled, and this calculation can't be relied on for which of its orbitals are filled.", "By Löwdin's projections, Sb's p orbital along the axis of Vzz holds 0.80 electrons, and the two across it 0.76 each on average. These counts move charge from anions to cations, so they compare only between sites with like neighbours, and to about 0.03 electron. In our tests an imbalance of under 0.2 electron followed the gradient poorly.", "The remaining notes are on the crystal's structure and ground state.", "The ground state's moments on plutonium are the spins alone, without the orbital moments that spin–orbit coupling brings. The real moments on plutonium, and their order, may be quite different, or they may vanish.", "The magnetic order is undecided, since the lowest states are too close to rank with confidence.", "The ground state's band edges weren't searched for again with spin–orbit coupling, so its gap with that may be too wide."]}, "run_times": {"this_property": ["r²SCAN+rVV10 single point with electric field gradients, with its SCF unconverged (24 atoms, 72 k-points, spin-polarised): 26 min on 16 vCPUs (Intel Xeon).", "r²SCAN+rVV10 single point with electric field gradients (24 atoms, 72 k-points, spin-polarised): 7.9 min on 32 vCPUs (Intel Xeon).", "r²SCAN+rVV10 single point, with its SCF unconverged (24 atoms, 72 k-points, spin-polarised): 7.3 min on 16 vCPUs (AMD EPYC).", "r²SCAN+rVV10 single point (24 atoms, 72 k-points, spin-polarised): 18 min on 32 vCPUs (Intel Xeon).", "Together these used 23 vCPU-hours."]}}